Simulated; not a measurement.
{"formula": "CdGa4P4S", "space_group": "R3m", "property": "surface energy and band edges", "of": {"face": "(1 0 -1 4)", "terminations": ["half a plane of CdP, with GaP at 0.64 Å and Ga at 1.26 Å beneath it as cut", "half a plane of CdP, with GaP at 0.68 Å and GaP at 1.27 Å beneath it as cut"]}, "method": {"name": "r²SCAN on a slab", "program": "dft"}, "notes": ["The cut leaves half of one plane on each side, and a face that ends in a whole plane can have very different values.", "The cut breaks 9.2 Ga–P (2.36 to 2.37 Å), 2.3 Cd–S (2.54 Å) and 0.8 Cd–P (2.50 Å) bonds per nm², for the two new faces together.", "The slab's two sides differ, so its energy and stress are their means, and any pair of numbers is in the order of the terminations.", "The slab is bare and stoichiometric. A learned potential (PET-OMat) chose its cut.", "The remaining notes are on the crystal's structure and ground state.", "The gap in r²SCAN is typically 20 to 30% too narrow, by our tests."], "caution": "Some of these results are doubtful; see the notes after them.", "structure": {"cell": {"a": 3.885, "c": 48.454}, "sites": [["Cd", "3a", 0, 0, 0], ["Ga", "3a", 0, 0, 0.1969], ["Ga", "3a", 0, 0, 0.4007], ["Ga", "3a", 0, 0, 0.5947], ["Ga", "3a", 0, 0, 0.7988], ["P", "3a", 0, 0, 0.0516], ["P", "3a", 0, 0, 0.2459], ["P", "3a", 0, 0, 0.4497], ["P", "3a", 0, 0, 0.8478], ["S", "3a", 0, 0, 0.6421]], "relaxed_in": "r²SCAN", "starting_structure": "a calculated one, made by putting other elements into a structure from the Materials Project or the Crystallography Open Database and relaxing it with the learned potential PET-OMat", "slab": {"atoms": 120, "thickness_A": 19.5, "surface_cell": {"a": 7.77, "b": 16.76, "gamma": 90.0}}}, "values": {"mean_surface_energy_J_per_m2": null, "ionisation_energy_eV": null, "electron_affinity_eV": null}, "ground_state": {"method": "r²SCAN", "program": "dft", "energy_above_hull_meV_per_atom": 21, "magnetic_order": "none"}, "notes_on_the_results": {"notes": ["As cut, the slab has an electric field inside, from a polar cut or from charge that passes between its sides, and it wasn't relaxed. Another termination of this face needn't have one. Such a field tilts a slab's levels, and makes its energy depend on its thickness. So its figures are unreliable, and none is given as a value."], "on_the_method": {"known_error": "None applies, since it gives no value."}}, "run_times": {"this_property": ["The learned potential PET-OMat, first guess at the structure, which DFT may not use (10 atoms): 8 s on 4 vCPUs (AMD EPYC).", "The learned potential PET-OMat, screening and relaxations of candidate slabs, 5 runs (at most 128 atoms): from 33 s (1 face) to 3.9 min (14 faces) on 16 vCPUs, summing to 8.2 min.", "r²SCAN relaxation in a fixed cell (60 atoms, 3 k-points, cell with vacuum, 4 steps): 63 s on 4 vCPUs (AMD EPYC 9R45).", "r²SCAN relaxation in a fixed cell, 5 runs (cell with vacuum): from 52 s (60 atoms, 5 k-points, 4 steps) to 2.3 min (120 atoms, 3 k-points, 7 steps) on 16 vCPUs (AMD EPYC), summing to 7.2 min.", "r²SCAN single point, 7 runs: from 10 s (10 atoms, 78 k-points) to 1.8 min (60 atoms, 6 k-points, cell with vacuum) on 4 vCPUs, summing to 4.7 min.", "r²SCAN single point, 25 runs: from 23 s (60 atoms, 4 k-points, cell with vacuum) to 11 min (120 atoms, 28 k-points, cell with vacuum) on 16 vCPUs (AMD EPYC), summing to 80 min.", "r²SCAN single point with band energies, 3 runs (6 k-points, cell with vacuum): from 2.9 min (90 atoms, bands at 15 k-points) to 7.2 min (120 atoms, bands at 17 k-points) on 16 vCPUs (AMD EPYC), summing to 13 min.", "r²SCAN single point with band energies (10 atoms, 49 k-points, bands at 1 k-point): 7 s on 4 vCPUs (AMD EPYC).", "HSE06 single point with band energies (10 atoms, 49 k-points, bands at 1 k-point): 28 s on 16 vCPUs (AMD EPYC).", "HSE06 single point, 3 runs (cell with vacuum): from 14 min (60 atoms, 2 k-points) to 44 min (80 atoms, 2 k-points) on 16 vCPUs (AMD EPYC), summing to 1.7 h.", "Together these used 56 vCPU-hours.", "These runs were for 9 cuts of its faces together."]}}